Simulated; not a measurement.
{"formula": "ZrTiAs2", "space_group": "P6_3mc", "property": "Bader charges", "method": {"name": "r²SCAN, with Bader's analysis of the density", "program": "our DFT code", "known_error": "In our tests on over 100 crystals, our DFT code's and VASP's mean charges of an element differed by 0.01 e in the median, and by about 0.3 e at most, in perchlorates, where our DFT code's match a calculation with all the electrons."}, "notes": ["Sites are numbered by element in the order of the structure's list, and are given only where an element's atoms differ by 0.05 e or more.", "A Bader charge is not an oxidation state: in a salt it's usually smaller, and in an alloy it also counts how the atoms share the space.", "Our own script averages the atoms' charges, and gives any maximum of the density on a bond between two like atoms of a non-metal or metalloid to those atoms.", "Electrons between the atoms, as in an electride, count as an atom's unless the density has a maximum there."], "structure": {"cell": {"a": 3.742, "c": 12.451}, "sites": [["Zr", "2b", "1/3", "2/3", 0], ["Ti", "2b", "1/3", "2/3", 0.2659], ["As", "2a", 0, 0, 0.3729], ["As", "2b", "1/3", "2/3", 0.6393]], "relaxed_in": "r²SCAN", "starting_structure": "a calculated one from the Open Quantum Materials Database"}, "values": {"mean_charges_e": {"Zr": 1.63, "Ti": 1.46, "As": -1.55}, "charges_of_unlike_sites_e": {"As1": -1.65, "As2": -1.44}, "mean_basin_volumes_Å3": {"Zr": 14.4, "Ti": 10.5, "As": 25.3}}, "ground_state": {"method": "r²SCAN", "program": "our DFT code", "energy_above_hull_meV_per_atom": 9, "magnetic_order": "none"}, "run_times": {"this_property": ["Our DFT code, r²SCAN single point with Bader charges (8 atoms, 676 k-points): 29 s on 4 vCPUs (AMD EPYC)."]}}